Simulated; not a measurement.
{"formula": "La3Ni8Sn", "space_group": "R3m", "property": "Bader charges", "method": {"name": "r²SCAN, with Bader's analysis of the density", "program": "our DFT code", "known_error": "In our tests on over 100 crystals, our DFT code's and VASP's mean charges of an element differed by 0.01 e in the median, and by about 0.3 e at most, in perchlorates, where our DFT code's match a calculation with all the electrons."}, "notes": ["Sites are numbered by element in the order of the structure's list, and are given only where an element's atoms differ by 0.05 e or more.", "A Bader charge is not an oxidation state: in a salt it's usually smaller, and in an alloy it also counts how the atoms share the space.", "Our own script averages the atoms' charges, and gives any maximum of the density on a bond between two like atoms of a non-metal or metalloid to those atoms.", "Electrons between the atoms, as in an electride, count as an atom's unless the density has a maximum there.", "The values leave out spin–orbit coupling."], "caution": "The crystal's structure or ground state is in some doubt; see the notes after the results.", "structure": {"cell": {"a": 5.106, "c": 25.087}, "sites": [["La", "3a", 0, 0, 0], ["La", "3a", 0, 0, 0.126], ["La", "3a", 0, 0, 0.5053], ["Ni", "3a", 0, 0, 0.3125], ["Ni", "3a", 0, 0, 0.8132], ["Ni", "9b", 0.1666, 0.8334, 0.8991], ["Ni", "9b", 0.1685, 0.8315, 0.3947], ["Sn", "3a", 0, 0, 0.6289]], "relaxed_in": "r²SCAN", "starting_structure": "a calculated one from the Alexandria database"}, "values": {"mean_charges_e": {"La": 1.17, "Ni": -0.44, "Sn": 0.04}, "charges_of_unlike_sites_e": {"La1": 1.21, "La2": 1.14, "La3": 1.16, "Ni1": -0.34, "Ni2": -0.54, "Ni3": -0.42, "Ni4": -0.47}, "mean_basin_volumes_Å3": {"La": 19.0, "Ni": 14.0, "Sn": 19.9}}, "ground_state": {"method": "r²SCAN", "program": "our DFT code", "energy_above_hull_meV_per_atom": 125, "magnetic_order": "ferromagnetic", "kind_of_order_is_decided_in_this_method": false}, "notes_on_the_results": {"notes": ["The remaining notes are on the crystal's structure and ground state.", "The magnetic order is undecided, since the lowest states are too close to rank with confidence. DFT often gives a metal weak moments that the real one lacks, so this one's may not be real."]}, "run_times": {"this_property": ["Our DFT code, r²SCAN single point with Bader charges (12 atoms, 512 k-points, spin-polarised): 85 s on 16 vCPUs (AMD EPYC)."]}}